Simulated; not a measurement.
{"formula": "Ba2Zn2I", "space_group": "R-3m", "property": "plasma frequency and Fermi velocity", "method": {"name": "r²SCAN+rVV10", "program": "The DFT code and BoltzTraP2 26.3.1", "known_error": "In our tests on 28 metals, its plasma frequencies missed the measured ones by 13% in the median and were mostly too high, most of all in the magnets Fe and FeSn, at 1.7 and 2.6 times the measured."}, "notes": ["BoltzTraP2 interpolated the bands from 319 irreducible k-points. The sums over the Fermi surface are at 300 K, without spin–orbit coupling. The plasma frequency is Drude's, unscreened. All electrons are taken to have one mean free path λ, which isn't calculated. Correlations that make electrons heavier are left out.", "These are the figures of the magnetic order that is given, and can change much with that order."], "values": {"plasma_frequency_eV": 2.65, "rms_fermi_velocity_1e5_m_per_s": 3.67, "resistivity_times_mean_free_path_1e-16_ohm_m2": 30.7, "lowest_plasma_frequency_eV": 0.71, "highest_plasma_frequency_eV": 3.21, "resistivity_times_mean_free_path_along_best_axis_1e-16_ohm_m2": 21.6, "resistivity_times_mean_free_path_along_worst_axis_1e-16_ohm_m2": 196}, "structure": {"cell": {"a": 4.584, "c": 28.408}, "sites": [["Ba", "6c", 0, 0, 0.4222], ["Zn", "6c", 0, 0, 0.1673], ["I", "3a", 0, 0, 0]], "relaxed_in": "r²SCAN+rVV10", "starting_structure": "a calculated one from the Alexandria database"}, "ground_state": {"method": "r²SCAN+rVV10", "program": "dft", "energy_above_hull_meV_per_atom": null, "magnetic_order": "antiferromagnetic", "kind_of_order_is_decided_in_this_method": null}, "notes_on_the_results": {"notes": ["The plasma frequency is 3.21 eV in the ab plane and 0.71 along c, with a root mean square of 2.65. On their own k-mesh, these sums have 0.69 states per eV and atom at the Fermi level.", "The resistivity times λ is 21.6 × 10⁻¹⁶ Ω m² in the ab plane and 196 along c, with a harmonic mean of 30.7.", "The remaining notes are on the crystal's structure and ground state.", "The spin density's absolute value adds up to 0.81 μB per formula unit, and the moments within atomic spheres, without their signs, to 0.13. Before it's relaxed, this state lies 1.2 meV per atom below the one without spin, and 1.0 on a finer k-mesh. Another pattern of the spins is too close in energy to rank, so the pattern is in doubt, and with it the bands near the Fermi level. DFT often gives a metal weak moments that the real one lacks, so this one's may not be real.", "The energy above the hull has no value, since the competing phases weren't searched for spins that no one atom holds, which could lower them too."]}, "run_times": {"this_property": ["r²SCAN+rVV10 single point with band energies, 5 runs (5 atoms, 578 k-points, spin-polarised): from 79 s (bands at 50 k-points) to 8.1 min (bands at 319 k-points) on 4 vCPUs (Intel Xeon), summing to 18 min.", "BoltzTraP2, band interpolation and Boltzmann transport, 3 runs (5 atoms, 6 bands): from 6 s (144 irreducible k-points) to 7 s (50 irreducible k-points) on 4 vCPUs (Intel Xeon), summing to 19 s.", "Together these used 71 vCPU-minutes."]}}